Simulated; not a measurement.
{"formula": "Y5Sb2Te2", "space_group": "Cmce", "property": "orbital make-up of the electronic states", "method": {"name": "r²SCAN+rVV10, with Löwdin's projections of the states", "program": "our DFT code", "known_error": "In our tests on 61 crystals, our DFT code and VASP agreed within 0.05 eV on a centre and 1 point on a share nine times in ten, but another choice of orbitals often changes a share by 10 to 60% of itself, and typically moves a centre by 0.1 eV, or by 0.3 for an early metal's d and 0.7 for a metal's p."}, "notes": ["Our DFT code projects the states on free atoms' orbitals, made orthogonal by Löwdin's method, and our own script averages over energy, so counts and shares are approximate.", "A shell's centre is the mean energy of the middle 80% of its filled states, over all its element's atoms, and its marks are the means around their 10% and 90% points. Its count includes its share of the bonds, so a formally empty shell has one too.", "Energies are from the Fermi level, and states are counted down to −17 eV. A shell may have gaps between its marks, so its centre is a mean and needn't be a level. Weight in a distant band can pull a mark far out, and the centre too.", "Densities of states are of both spins, and are converged to about 5%, except beside narrow peaks and in dips. Those at the Fermi level are averaged over about 0.1 eV, so beside a steep edge they take in its tail.", "The rest of the states lies in shells that aren't named, such as most elements' outer s, or in no orbital, as between the atoms. Most metals' empty p shells aren't projected on, so their neighbours' counts and shares take in part of that weight.", "The d shell of Y is wide enough to take in part of the neighbours' states, so its weight in the filled states and at the Fermi level can be too high.", "These states are calculated without spin–orbit coupling, which would split Sb 5p and Te 5p."], "caution": "The crystal's structure or ground state is in some doubt; see the notes after the results.", "values": {"filled_shells": {"Y 4d": {"electrons_per_atom": 2.3, "centre_eV": -2.44, "lower_mark_eV": null, "upper_mark_eV": -0.2}, "Sb 5s": {"electrons_per_atom": 1.5, "centre_eV": -10.15, "lower_mark_eV": -10.8, "upper_mark_eV": -8.6}, "Sb 5p": {"electrons_per_atom": 3.7, "centre_eV": -3.39, "lower_mark_eV": -5.0, "upper_mark_eV": -1.9}, "Te 5s": {"electrons_per_atom": 1.6, "centre_eV": -12.68, "lower_mark_eV": -12.9, "upper_mark_eV": -12.2}, "Te 5p": {"electrons_per_atom": 4.4, "centre_eV": -4.41, "lower_mark_eV": -5.5, "upper_mark_eV": -3.2}}, "states_at_the_fermi_level_per_eV_per_atom": 0.68, "mean_states_per_eV_per_atom_in_ranges_from_the_fermi_level": {"−1.5 to 0 eV": 0.41, "−0.3 to 0 eV": 0.75, "0 to 0.3 eV": 0.58, "0 to 1.5 eV": 0.73}, "shares_at_the_fermi_level_percent": {"Y 4d": 85, "Sb 5p": 3, "Te 5p": 2, "the rest": 9}, "states_at_the_fermi_level_per_eV_per_atom_of_its_element": {"Y 4d": 1.04, "Sb 5s": 0.011, "Sb 5p": 0.1, "Te 5s": 0.006, "Te 5p": 0.06}}, "structure": {"cell": {"a": 15.266, "b": 8.065, "c": 8.088}, "sites": [["Y", "4a", 0, 0, 0], ["Y", "16g", 0.1348, 0.1576, 0.3421], ["Sb", "8f", 0, 0.1451, 0.6434], ["Te", "8d", 0.1997, 0, 0]], "relaxed_in": "r²SCAN+rVV10", "starting_structure": "a calculated one from the Alexandria database"}, "ground_state": {"method": "r²SCAN+rVV10", "program": "our DFT code", "energy_above_hull_meV_per_atom": 85, "magnetic_order": "ferromagnetic", "kind_of_order_is_decided_in_this_method": false}, "notes_on_the_results": {"notes": ["Part of Y 4d lies far down, among the s bands, which pull its lower mark down to −7.6 eV, so that isn't given as a value.", "Within 1.5 eV of the Fermi level the density of states, per eV and atom and averaged over about 0.1 eV, is highest (0.92) at −0.35 eV. Within 1.5 eV of the Fermi level it is lowest (0.033) at −0.95 eV.", "The remaining notes are on the crystal's structure and ground state.", "The magnetic order is undecided, since the lowest states are too close to rank with confidence. DFT often gives a metal weak moments that the real one lacks, so this one's may not be real."]}, "run_times": {"this_property": ["Our DFT code, r²SCAN+rVV10 single point with density of states (18 atoms, 5×5×5 k-mesh, 648-point k-mesh for the density of states, spin-polarised): 3.2 min on 16 vCPUs (Intel Xeon)."]}}